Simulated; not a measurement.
{"material": "amorphous SiO₂/largely crystalline HfO₂ with an oxide layer of 75% Ce and 25% Ac", "family": "dipole layers between amorphous silica and largely crystalline hafnia", "design": {"dopant": "Ac", "codopant": "Ce", "share": 75}, "added_cations_1e14_per_cm2": {"Ac": 1.81, "Ce": 5.44}, "method": "Learned potentials made this structure. NEP89 quenched the two films, and PET-MAD relaxed them, and then, with every mass set to 25 u, melted the middle of the stack at 5000 K, held it at 3200 K for 4.5 ps, cooled it to 1400 K in 9 ps and then to 100 K, and relaxed it. r²SCAN at 500 eV (PAW, Γ point, dipole correction) then relaxed it for up to 12 steps, towards 0.12 eV/Å. Atoms tagged 0 stayed where the potentials put them, and those tagged 2 moved as one body. The undoped stacks' and crystalline oxides' values were calculated beforehand in the DFT code, with the same PAW files. A threshold shift is the vacuum step of a blank, which is the same stack with a layer of HfO₂, less this stack's.", "check_against_measurements": "This method missed its check: for six elements, differences between mean shifts were 0.32 V off, where 0.25 was allowed and predicting no change gives 0.44. That supports a large change's direction, and not its size. The other quantities are unchecked. No measured shift was compared for Ac. No measured shift was compared for Ce.", "limits": "There is no silicon channel, gate metal or fixed charge, and the layer was put at the interface by hand. The potentials have no explicit long-range electrostatics. PET-MAD's energies favour large dipoles more than r²SCAN's do, so it probably exaggerates differences between layers. The slab's free faces can set its gap. The melt's height is fixed by an assumed volume for each oxide, which the added thickness mostly repeats.", "note": "This is one small glass. Its step scatters from glass to glass by 0.6 to 1.2 V, depending on the layer, so only the mean of many is a prediction. A state's shares are as the DFT code divides it among the atoms, and another division would give other shares.", "zero_of_the_shifts": "The blank only adds HfO₂ to HfO₂, which should shift nothing, yet its vacuum step lies 0.26 ± 0.05 V from that of the stack with no layer, for an unknown cause. So the zero of these shifts is unsure by about that much, and those from the blank were mostly more negative than the measured ones.", "threshold_shift_of_all_cells_V": {"mean": -0.595, "standard_error": 0.069, "cells": 121, "mean_from_the_stack_with_no_layer": -0.328}, "r2SCAN": {"vacuum_step_hafnia_less_silica_eV": -0.67, "slab_gap_eV": 0.984, "highest_filled_state_shares": {"O": 0.93, "Si": 0.0, "Hf": 0.06, "Ce": 0.01, "Ac": 0.0}, "lowest_empty_state_shares": {"O": 0.03, "Si": 0.0, "Hf": 0.0, "Ce": 0.97, "Ac": 0.0}, "threshold_shift_V": -1.257, "largest_force_left_eV_per_angstrom": 0.083, "dopants": {"Ac": {"effective_coordination_number": 6.52, "oxygen_bond_angstrom": 2.585, "share_of_its_oxygens_on_Si": 0.82, "share_of_its_oxygens_on_Hf": 0.18}, "Ce": {"effective_coordination_number": 4.69, "oxygen_bond_angstrom": 2.227, "share_of_its_oxygens_on_Si": 0.37, "share_of_its_oxygens_on_Hf": 0.67}}, "Si_O_Si_bridges": 39, "oxygens_on_one_Si": 18, "O_O_bonds": 0}, "structure_from_the_learned_potentials": {"cell_angstrom": [10.5, 10.5, 30.0], "elements": "O O O O Si O O Si Si Si O O Si O O O O Si Si O O O O O Si Si O Si O O O O O Si Si Si O Si Si Si Si O O O O O O Si O O O O O O O O O O Si Si Si O O Si O O Si O O O Si O O O O O Hf O O Hf O O O O Hf O O O O O O O Hf O Hf O Hf O O Hf O O Hf Hf Hf Hf O Hf Hf O O Hf O O Hf O O O O O O Hf Hf O Hf O O O O O Hf Hf Hf O O Hf O Hf O O Hf O O O Ce Ce O O O O O O Ac Ce O O Ce O O O O O Ac O Ce Ce O", "tags": "10110100000110001001000101100101011111111000110110010101111011101001000121111222212212211111221112221112111221121212212121112112121222221221122211111111111111111111111", "positions_angstrom": [[1.584, 6.268, 10.799], [8.428, 9.501, 7.605], [1.27, 2.669, 9.746], [8.514, 5.12, 12.519], [6.46, 1.243, 6.128], [8.356, 4.023, 16.903], [7.334, 5.438, 5.845], [0.918, 10.482, 6.643], [5.293, 10.36, 8.373], [8.407, 6.592, 6.304], [3.147, 2.494, 6.212], [4.906, 1.972, 17.192], [8.757, 9.64, 10.732], [2.041, 4.934, 6.182], [6.105, 4.55, 8.095], [6.341, 0.931, 7.721], [5.318, 0.248, 9.94], [0.314, 2.493, 8.455], [7.405, 8.448, 8.3], [1.824, 8.897, 10.405], [0.814, 1.424, 7.365], [8.409, 8.034, 5.473], [5.873, 8.886, 7.912], [5.451, 7.54, 15.216], [0.693, 5.272, 7.049], [5.638, 1.694, 10.656], [5.719, 6.861, 12.668], [3.574, 0.929, 6.257], [9.287, 2.164, 8.848], [4.539, 2.799, 10.058], [3.861, 0.274, 7.732], [5.617, 1.514, 12.237], [2.281, 0.068, 5.745], [0.592, 9.082, 9.382], [4.572, 6.169, 11.7], [8.299, 4.596, 14.092], [7.227, 8.886, 13.89], [0.392, 6.278, 9.714], [8.442, 2.061, 10.208], [5.917, 0.964, 16.518], [2.096, 7.696, 11.514], [7.872, 6.982, 7.796], [10.147, 10.115, 5.694], [5.003, 0.852, 5.458], [6.913, 2.558, 10.052], [10.188, 7.72, 9.586], [0.218, 3.897, 7.714], [8.238, 2.589, 17.562], [1.362, 7.842, 12.916], [9.927, 5.966, 6.278], [1.153, 6.205, 8.277], [9.192, 9.181, 12.176], [7.592, 0.254, 5.468], [4.148, 7.728, 17.962], [3.555, 4.084, 8.222], [8.077, 0.631, 10.943], [3.691, 7.489, 11.377], [6.796, 4.891, 14.598], [9.691, 4.387, 11.695], [6.264, 4.364, 6.463], [5.794, 8.177, 13.723], [10.041, 10.184, 9.872], [9.87, 5.138, 10.234], [4.898, 4.13, 9.136], [9.22, 2.865, 11.362], [6.743, 2.852, 6.014], [3.355, 4.049, 6.596], [0.591, 4.299, 12.529], [0.94, 9.397, 7.847], [4.732, 4.597, 5.908], [8.635, 9.6, 5.996], [7.674, 8.725, 9.891], [4.547, 9.509, 22.726], [9.048, 5.949, 18.948], [2.258, 6.215, 18.853], [2.863, 6.436, 15.696], [7.718, 5.893, 20.389], [7.316, 0.763, 24.486], [2.018, 9.508, 22.52], [0.776, 2.51, 24.108], [7.316, 7.766, 24.498], [4.543, 2.622, 19.942], [7.315, 4.258, 24.492], [4.872, 4.264, 24.534], [3.098, 2.729, 16.779], [4.872, 7.758, 24.537], [4.551, 2.512, 22.721], [9.612, 9.623, 19.388], [3.225, 0.566, 20.867], [7.483, 1.472, 16.654], [0.662, 3.835, 20.211], [3.755, 7.824, 20.8], [6.021, 2.51, 24.115], [9.794, 9.509, 22.729], [2.493, 2.45, 20.261], [2.694, 1.837, 12.358], [6.292, 2.217, 20.532], [4.874, 0.762, 24.537], [7.267, 6.018, 22.537], [6.019, 9.509, 24.118], [0.693, 7.599, 20.753], [6.58, 8.38, 19.134], [6.276, 8.002, 17.108], [0.77, 6.01, 24.111], [9.695, 2.432, 20.104], [0.86, 9.519, 20.356], [8.556, 4.135, 20.962], [3.433, 7.76, 23.006], [6.015, 6.011, 24.118], [8.455, 0.972, 20.946], [1.127, 8.937, 16.141], [8.68, 7.762, 23.019], [8.36, 7.733, 21.006], [7.265, 9.511, 22.533], [4.374, 5.787, 18.908], [4.55, 6.012, 22.718], [10.128, 4.264, 24.539], [5.933, 6.019, 17.424], [2.069, 7.763, 24.484], [3.083, 4.509, 20.803], [9.796, 6.014, 22.725], [1.367, 5.73, 20.532], [7.828, 9.516, 20.273], [0.673, 1.163, 20.523], [3.436, 4.261, 23.003], [4.633, 9.289, 13.394], [6.082, 0.272, 20.234], [2.022, 2.512, 22.52], [1.155, 3.493, 16.127], [2.069, 4.257, 24.477], [2.106, 7.552, 17.262], [3.438, 0.76, 23.003], [8.684, 4.262, 23.018], [10.129, 0.762, 24.537], [9.798, 2.514, 22.725], [0.774, 9.508, 24.11], [3.491, 3.761, 14.974], [8.686, 0.761, 23.015], [2.069, 0.758, 24.474], [3.875, 4.472, 17.543], [9.064, 5.905, 17.007], [2.02, 6.016, 22.524], [10.127, 7.758, 24.542], [7.271, 2.516, 22.531], [1.379, 4.985, 14.913], [4.295, 9.416, 19.684], [5.907, 5.294, 20.052], [9.776, 0.095, 15.165], [9.408, 5.572, 14.849], [5.747, 9.968, 17.067], [7.516, 2.674, 19.036], [9.69, 1.995, 18.072], [9.8, 8.247, 14.267], [2.412, 3.57, 11.349], [8.166, 7.627, 16.533], [2.118, 1.992, 18.349], [3.861, 0.722, 13.729], [4.937, 5.357, 10.268], [5.724, 1.02, 14.9], [1.984, 9.294, 18.71], [0.481, 6.374, 16.743], [2.56, 1.026, 15.624], [7.863, 0.926, 13.685], [3.698, 5.053, 12.503], [0.667, 0.402, 16.715], [4.923, 5.299, 15.5], [8.656, 3.046, 14.147]]}, "structure_after_r2SCAN": {"cell_angstrom": [10.5, 10.5, 30.0], "elements": "O O O O Si O O Si Si Si O O Si O O O O Si Si O O O O O Si Si O Si O O O O O Si Si Si O Si Si Si Si O O O O O O Si O O O O O O O O O O Si Si Si O O Si O O Si O O O Si O O O O O Hf O O Hf O O O O Hf O O O O O O O Hf O Hf O Hf O O Hf O O Hf Hf Hf Hf O Hf Hf O O Hf O O Hf O O O O O O Hf Hf O Hf O O O O O Hf Hf Hf O O Hf O Hf O O Hf O O O Ce Ce O O O O O O Ac Ce O O Ce O O O O O Ac O Ce Ce O", "tags": "10110100000110001001000101100101011111111000110110010101111011101001000121111222212212211111221112221112111221121212212121112112121222221221122211111111111111111111111", "positions_angstrom": [[1.62, 6.213, 10.822], [8.428, 9.501, 7.605], [1.289, 2.684, 9.732], [8.48, 4.977, 12.478], [6.46, 1.243, 6.128], [8.192, 3.41, 16.822], [7.334, 5.438, 5.845], [0.918, 10.482, 6.643], [5.293, 10.36, 8.373], [8.407, 6.592, 6.304], [3.147, 2.494, 6.212], [4.96, 1.551, 17.064], [8.768, 9.594, 10.724], [2.041, 4.934, 6.182], [6.105, 4.55, 8.095], [6.341, 0.931, 7.721], [5.314, 0.237, 9.938], [0.314, 2.493, 8.455], [7.405, 8.448, 8.3], [1.97, 8.812, 10.276], [0.814, 1.424, 7.365], [8.409, 8.034, 5.473], [5.873, 8.886, 7.912], [5.222, 7.145, 15.007], [0.693, 5.272, 7.049], [5.625, 1.683, 10.658], [5.913, 6.703, 12.507], [3.574, 0.929, 6.257], [9.287, 2.164, 8.848], [4.532, 2.782, 10.046], [3.861, 0.274, 7.732], [5.545, 1.455, 12.227], [2.281, 0.068, 5.745], [0.647, 9.042, 9.384], [4.655, 6.061, 11.7], [8.152, 4.285, 13.97], [7.247, 8.531, 14.083], [0.428, 6.237, 9.733], [8.436, 2.027, 10.197], [5.834, 0.431, 16.357], [2.175, 7.662, 11.458], [7.872, 6.982, 7.796], [10.147, 10.115, 5.694], [5.003, 0.852, 5.458], [6.91, 2.558, 10.087], [10.234, 7.691, 9.646], [0.218, 3.897, 7.714], [8.102, 1.942, 17.418], [1.416, 7.996, 12.804], [9.927, 5.966, 6.278], [1.153, 6.205, 8.277], [9.04, 9.147, 12.212], [7.592, 0.254, 5.468], [3.871, 7.189, 17.703], [3.555, 4.084, 8.222], [8.055, 0.577, 10.854], [3.751, 7.363, 11.404], [6.614, 4.498, 14.406], [9.703, 4.295, 11.676], [6.264, 4.364, 6.463], [5.839, 7.894, 13.668], [10.12, 10.129, 9.962], [9.91, 5.096, 10.249], [4.898, 4.13, 9.136], [9.286, 2.777, 11.322], [6.743, 2.852, 6.014], [3.355, 4.049, 6.596], [0.585, 4.22, 12.551], [0.94, 9.397, 7.847], [4.732, 4.597, 5.908], [8.635, 9.6, 5.996], [7.699, 8.68, 9.88], [4.266, 8.663, 22.597], [8.862, 5.196, 18.918], [2.108, 5.534, 18.768], [2.483, 5.832, 15.511], [7.481, 5.056, 20.293], [7.035, -0.083, 24.357], [1.737, 8.661, 22.391], [0.495, 1.663, 23.979], [7.035, 6.919, 24.368], [4.322, 1.805, 19.801], [7.034, 3.412, 24.363], [4.592, 3.417, 24.405], [3.119, 2.159, 16.698], [4.591, 6.911, 24.408], [4.27, 1.665, 22.592], [9.309, 8.766, 19.327], [2.977, -0.224, 20.767], [7.436, 0.854, 16.399], [0.411, 3.027, 20.018], [3.666, 6.936, 20.559], [5.74, 1.664, 23.986], [9.513, 8.663, 22.6], [2.262, 1.65, 20.138], [2.602, 1.721, 12.27], [6.081, 1.447, 20.38], [4.593, -0.084, 24.408], [6.986, 5.172, 22.408], [5.738, 8.663, 23.989], [0.443, 6.746, 20.667], [6.229, 7.68, 18.975], [6.066, 7.489, 16.92], [0.49, 5.164, 23.982], [9.458, 1.615, 19.98], [0.525, 8.673, 20.293], [8.252, 3.26, 20.83], [3.152, 6.914, 22.876], [5.734, 5.164, 23.989], [8.214, 0.146, 20.816], [0.884, 8.381, 16.137], [8.399, 6.915, 22.89], [8.027, 6.912, 20.882], [6.984, 8.665, 22.404], [4.224, 5.307, 18.693], [4.269, 5.166, 22.589], [9.847, 3.417, 24.41], [5.662, 5.493, 17.125], [1.788, 6.917, 24.355], [2.79, 3.62, 20.746], [9.515, 5.167, 22.596], [1.162, 4.904, 20.37], [7.522, 8.704, 20.171], [0.454, 0.35, 20.3], [3.155, 3.415, 22.874], [4.772, 9.04, 13.2], [5.819, -0.492, 20.169], [1.742, 1.666, 22.391], [0.992, 2.544, 16.1], [1.788, 3.411, 24.348], [1.825, 6.947, 17.206], [3.157, -0.086, 22.874], [8.403, 3.416, 22.888], [9.848, -0.085, 24.408], [9.517, 1.667, 22.596], [0.493, 8.661, 23.981], [3.243, 3.208, 14.835], [8.405, -0.085, 22.886], [1.788, -0.088, 24.345], [3.613, 3.956, 17.366], [8.791, 5.344, 16.988], [1.739, 5.17, 22.395], [9.846, 6.912, 24.412], [6.99, 1.67, 22.402], [1.02, 4.242, 15.06], [4.017, 8.711, 19.582], [5.698, 4.552, 19.766], [9.833, -0.23, 14.994], [9.223, 5.189, 14.86], [5.592, 9.471, 16.955], [7.329, 1.854, 18.858], [9.546, 1.328, 17.92], [9.789, 7.881, 14.178], [2.441, 3.471, 11.388], [7.969, 7.106, 16.586], [2.094, 1.202, 18.154], [3.787, 0.366, 13.549], [4.934, 5.314, 10.253], [5.582, 0.566, 14.76], [1.735, 8.489, 18.73], [0.256, 5.648, 16.814], [2.657, 0.451, 15.436], [7.815, 0.597, 13.607], [3.869, 4.94, 12.592], [0.639, 0.033, 16.543], [4.614, 4.89, 15.155], [8.651, 2.774, 13.986]]}, "run_times": ["melt and quench of 2 cells with the learned potential PET-MAD, 64 runs (167 atoms): 2,176 to 5,663 s each on 4 vCPUs (AMD EPYC, Intel Xeon).", "r²SCAN relaxation, 126 runs (167 atoms): 623 to 8,731 s each on 16 vCPUs (AMD EPYC, Intel Xeon).", "HSE06 single point, 4 runs (167 atoms): 1,169 to 1,828 s each on 16 vCPUs (AMD EPYC, Intel Xeon).", "r²SCAN relaxation, with no result as it passed its time limit: 21,604 s on 16 vCPUs (Intel Xeon)."]}